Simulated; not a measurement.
{"formula": "BaHgNpBr6", "space_group": "P312", "property": "Mössbauer parameters", "of": {"nucleus": "237Np"}, "method": {"name": "r²SCAN+rVV10", "program": "dft", "known_error": "In our tests its isomer shifts missed 6 measured ones by 6 mm/s on average, of a range of 92."}, "notes": ["The parameters are for atoms at rest. They are calculated with harder PAW data than usual. Velocities are for the γ ray of 59.54 keV. The coupling is eQVzz, for the ground level's tabulated quadrupole moment Q of +3886 mb (Stone, IAEA, INDC(NDS)-0833, 2021).", "The isomer shift is against NpAl₂, from the density at the nucleus by a straight line that is fitted to the measured shifts of 6 sites. So few sites, of which only one is in a metal, make the known error itself unsure. The one of Np(VI) was missed by 16 mm/s when it was left out of the fit. We haven't compared this nucleus's calculated couplings with measured ones.", "Spin–orbit coupling is left out, which can move the gradients at and beside Hg and Np. In our tests it moved some heavy elements' by next to nothing, and Bi's in Bi₂Se₃ by over half.", "The gradients are those of the magnetic state, whose order, uneven filling of the orbitals or slight distortion can give a site a gradient or an asymmetry that the structure's symmetry forbids.", "The remaining notes are on the crystal's structure and ground state.", "A partly filled 5f shell has several states in r²SCAN, and a calculation can end in one that is up to 0.1 eV per atom above the lowest, with another gap and another ranking of the magnetic orders.", "The ground state's moments on neptunium are the spins alone, without the orbital moments that spin–orbit coupling brings. The real moments on neptunium, and their order, may be quite different, or they may vanish.", "r²SCAN puts the filled 5f levels of neptunium too high and the empty ones too low, so the real gap may be much wider than r²SCAN's, as it was by 1.5 to 2 eV in our tests of three dioxides.", "r²SCAN+rVV10 can choose the wrong magnetic order, or give one to a crystal that really has none."], "caution": "The crystal's structure or ground state is in some doubt; see the notes after the results.", "structure": {"cell": {"a": 7.995, "c": 6.73}, "sites": [["Ba", "1a", 0, 0, 0], ["Hg", "1d", "1/3", "2/3", 0.5], ["Np", "1e", "2/3", "1/3", 0], ["Br", "6l", 0.3751, 0.061, 0.7601]], "relaxed_in": "r²SCAN+rVV10", "starting_structure": "a calculated one from the Alexandria database"}, "values": {"sites": {"Np": {"isomer_shift_mm_per_s": 0, "quadrupole_coupling_mm_per_s": null}}}, "ground_state": {"method": "r²SCAN+rVV10", "program": "dft", "energy_above_hull_meV_per_atom": 191, "magnetic_order": "ferromagnetic", "kind_of_order_is_decided_in_this_method": false}, "notes_on_the_results": {"notes": ["At Np the calculation gives a quadrupole coupling eQVzz of −1.10 mm/s, from Vzz = −0.56 along c and η = 0, with Vzz in 10²¹ V/m².", "No quadrupole coupling is given as a value, since the f shell may be partly filled, and this calculation can't be relied on for which of its orbitals are filled.", "No hyperfine field is given, since at Np it usually comes mostly from the 5f electrons' orbital moment, which needs spin–orbit coupling.", "The remaining notes are on the crystal's structure and ground state.", "The crystal's relaxation moved far from the starting structure.", "The crystal's strongest bonds, judged by their lengths, formed layers before its relaxation, and now form a three-dimensional network.", "The magnetic order is undecided, since the lowest states are too close to rank with confidence.", "The gap depends on the order: in r²SCAN+rVV10 and on the same k-points, another state, with opposed spins and no net moment, has a gap that is 0.08 eV wider."]}, "run_times": {"this_property": ["r²SCAN+rVV10 single point with electric field gradients (9 atoms, 192 k-points, spin-polarised, 800 eV cutoff): 4.8 min on 16 vCPUs (Intel Xeon)."]}}